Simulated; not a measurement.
{"formula": "RaH2Cl4", "space_group": "Fddd", "property": "band gap", "method": {"name": "HSE06, without phonons or spin–orbit coupling, but for the values that name the coupling", "program": "dft"}, "notes": ["The change that spin–orbit coupling makes to the gap is from HSE06 made self-consistent with it.", "The remaining notes are on the crystal's structure and ground state.", "Nearly all the compounds of Ra from which the hull is built are copies of like elements' compounds, so a missing competing phase is likelier than usual."], "structure": {"origin_choice": 2, "cell": {"a": 7.266, "b": 14.154, "c": 14.35}, "sites": [["Ra", "8a", 0.125, 0.125, 0.125], ["H", "16g", 0.125, 0.125, 0.5106], ["Cl", "32h", 0.0204, 0.295, 0.9857]], "relaxed_in": "r²SCAN+rVV10", "starting_structure": "a guess, made by putting other elements into another crystal's structure, with its cell estimated from like compounds, by learned potentials and a fit to DFT's volumes"}, "values": {"band_gap_eV": 6.85, "gap_type": "direct", "valence_top_at": "Γ", "conduction_bottom_at": "Γ", "least_direct_gap_eV": 6.85, "band_gap_with_spin_orbit_eV": 6.81, "least_direct_gap_with_spin_orbit_eV": 6.81}, "ground_state": {"method": "r²SCAN+rVV10", "program": "dft", "energy_above_hull_meV_per_atom": 59, "band_gap_eV": 6.08, "band_gap_with_spin_orbit_eV": 6.07, "magnetic_order": "none"}, "notes_on_the_results": {"on_the_method": {"known_error": "In our tests on 19 halides to which it gave over 6 eV, HSE06 was 2 eV narrower than the measured gap on average."}}, "run_times": {"this_property": ["HSE06 single point with band energies (14 atoms, 3×3×3 k-mesh, bands at 6 k-points): 20 s on 16 vCPUs (Intel Xeon).", "HSE06 single point (14 atoms, 3×3×3 k-mesh): 15 s on 16 vCPUs (Intel Xeon).", "HSE06+SOC single point (14 atoms, 3×3×3 k-mesh): 6.1 min on 32 vCPUs (Intel Xeon).", "Together these used 3.4 vCPU-hours."]}}